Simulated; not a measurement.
{"formula": "Tl2AgInF6", "space_group": "Fm-3m", "property": "Bader charges", "method": {"name": "r²SCAN, with Bader's analysis of the density", "program": "our DFT code", "known_error": "In our tests on over 100 crystals, our DFT code's and VASP's mean charges of an element differed by 0.01 e in the median, and by about 0.3 e at most, in perchlorates, where our DFT code's match a calculation with all the electrons."}, "notes": ["A Bader charge is not an oxidation state: in a salt it's usually smaller, and in an alloy it also counts how the atoms share the space.", "Our own script averages the atoms' charges, and gives any maximum of the density on a bond between two like atoms of a non-metal or metalloid to those atoms.", "The values leave out spin–orbit coupling.", "The remaining notes are on the crystal's structure and ground state.", "r²SCAN puts Cu's and Ag's filled d levels too high, so such a compound's gap is typically 1 to 2 eV too narrow, and can close.", "With spin–orbit coupling a gap in r²SCAN is usually too narrow, so it needn't be nearer the real one than the gap without."], "structure": {"cell": {"a": 8.891}, "sites": [["Tl", "8c", 0.25, 0.25, 0.25], ["Ag", "4a", 0, 0, 0], ["In", "4b", 0.5, 0.5, 0.5], ["F", "24e", 0.267, 0, 0]], "relaxed_in": "r²SCAN", "starting_structure": "a calculated one from the Alexandria database"}, "values": {"mean_charges_e": {"Tl": 0.9, "Ag": 0.81, "In": 2.16, "F": -0.79}, "mean_basin_volumes_Å3": {"Tl": 29.4, "Ag": 17.8, "In": 10.8, "F": 14.7}}, "ground_state": {"method": "r²SCAN", "program": "our DFT code", "energy_above_hull_meV_per_atom": 15, "magnetic_order": "none"}, "notes_on_the_results": {"notes": ["The remaining notes are on the crystal's structure and ground state.", "The crystal lies 15 meV per atom above another structure of this formula, one from OQMD in space group R-3."]}, "run_times": {"this_property": ["Our DFT code, r²SCAN single point with Bader charges (10 atoms, 6×6×6 k-mesh): 10 s on 4 vCPUs (Intel Xeon)."]}}